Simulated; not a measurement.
{"formula": "NaYUS4", "space_group": "Imma", "property": "magnetic ground state among collinear orders", "method": {"name": "r²SCAN+rVV10", "program": "dft", "known_error": "On compounds of Ce, Yb and the actinides in our tests, it told rightly whether a magnet has a net moment or is an antiferromagnet in 29 of 41, and gave moments to 30 of 43 that have no magnetic order. Its competing phases and elements may have used any of our builds. Put on one zero, their energies agreed within 0.13 meV per atom in nine of ten, but about one magnetic run in fifty ended in another state."}, "notes": ["The moments are spins alone, and a site's is that within a sphere whose radius is about 0.4 of its atom's shortest bond.", "A label such as S1 counts that element's sites, in the structure's order.", "The values with spin–orbit coupling rest on a further run, with no atom moved and the spins started along c. All the others leave it out. A small change in an actinide's spin doesn't show that the coupling matters little.", "A partly filled 5f shell has several states in r²SCAN, and a calculation can end in one that is up to 0.1 eV per atom above the lowest, with another gap and another ranking of the magnetic orders.", "The moments on uranium are the spins alone, without the orbital moment, which opposes the spin and is usually as large or larger. The real moments on uranium, and their order, may be quite different, or they may vanish.", "r²SCAN puts the filled 5f levels of uranium too high and the empty ones too low, so the real gap may be much wider than r²SCAN's.", "With spin–orbit coupling a gap in r²SCAN+rVV10 is usually too narrow, so it needn't be nearer the real one than the gap without."], "caution": "Some of these results are doubtful; see the notes after them.", "structure": {"cell": {"a": 8.02, "b": 8.294, "c": 11.332}, "sites": [["Na", "4e", 0, 0.25, 0.6333], ["Y", "4c", 0.25, 0.25, 0.25], ["U", "4a", 0, 0, 0], ["S", "8h", 0, 0.0261, 0.2371], ["S", "8i", 0.223, 0.25, 0.0083]], "relaxed_in": "r²SCAN+rVV10", "starting_structure": "a calculated one from the Alexandria database"}, "values": {"magnetic_order": "antiferromagnetic", "kind_of_order_is_decided_in_this_method": true, "net_moment_μB_per_formula_unit": 0.0, "site_moments_μB": {"U": [1.93, -1.93], "S1": [0.03, -0.03], "S2": [0.04, -0.04]}, "with_spin_orbit": {"sizes_of_spin_moments_μB": {"U": 1.81}}, "without_it_on_the_same_k_points": {"sizes_of_spin_moments_μB": {"U": 1.93}}, "list_of_orders": [{"order": "the ground state's order (spins opposed in none of the U–U pairs at 4.12 Å and half at 6.95 Å)", "energy_meV_per_magnetic_atom": -4.6}, {"order": "parallel spins", "energy_meV_per_magnetic_atom": 0}, {"order": "spins opposed in half of the U–U pairs at 4.12 Å and half at 6.95 Å", "energy_meV_per_magnetic_atom": 1.6}, {"order": "spins opposed in none of the U–U pairs at 4.12 Å and all at 6.95 Å", "energy_meV_per_magnetic_atom": 5.0}, {"order": "spins opposed in all of the U–U pairs at 4.12 Å and half at 6.95 Å", "energy_meV_per_magnetic_atom": 6.9}]}, "ground_state": {"method": "r²SCAN+rVV10", "program": "dft", "energy_above_hull_meV_per_atom": 64}, "notes_on_the_results": {"notes": ["By their coarse meshes of k-points, the list's energies can be several meV off.", "Spins are parallel out to 4.15 Å, and opposed in half of the U–U pairs at 6.94 Å and in all at 8.02 Å. The spins form alternating (101) layers, 6.5 Å apart.", "This is the lowest state found from nine collinear starts. The list's distances and energies, per U, are from rougher runs with fewer k-points, on the structure relaxed from parallel spins. With the two compared states relaxed and with the full k-points, this state lies 6.6 meV per U below parallel spins. The list leaves out further states, from +22 up. In the list, the state at 0 is a metal."]}}